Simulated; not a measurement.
{"formula": "Y3PtZn3Si2", "space_group": "P-62m", "property": "orbital make-up of the electronic states", "method": {"name": "r²SCAN, with Löwdin's projections of the states", "program": "our DFT code", "known_error": "In our tests on 61 crystals, our DFT code and VASP agreed within 0.05 eV on a centre and 1 point on a share nine times in ten, but another choice of orbitals often changes a share by 10 to 60% of itself, and typically moves a centre by 0.1 eV, or by 0.3 for an early metal's d and 0.7 for a metal's p."}, "notes": ["Our DFT code projects the states on free atoms' orbitals, made orthogonal by Löwdin's method, and our own script averages over energy, so counts and shares are approximate.", "A shell's centre is the mean energy of the middle 80% of its filled states, over all its element's atoms, and its marks are the means around their 10% and 90% points. Its count includes its share of the bonds, so a formally empty shell has one too.", "In our tests against measurement (in arXiv:1505.05245 and arXiv:2007.11150), r²SCAN put the d states of Zn and Cd 1.6 to 3.2 eV too high.", "Energies are from the Fermi level, and states are counted down to −12 eV, or −17 for Y 4d, Zn 3d and Si 3p. A shell may have gaps between its marks, so its centre is a mean and needn't be a level. Weight in a distant band can pull a mark far out, and the centre too.", "Densities of states are of both spins, and are converged to about 5%, except beside narrow peaks and in dips. Those at the Fermi level are averaged over about 0.1 eV, so beside a steep edge they take in its tail.", "The rest of the states lies in shells that aren't named, such as most elements' outer s, or in no orbital, as between the atoms. Most metals' empty p shells aren't projected on, so their neighbours' counts and shares take in part of that weight.", "The d shell of Y is wide enough to take in part of the neighbours' states, so its weight in the filled states and at the Fermi level can be too high.", "These states are calculated without spin–orbit coupling, which would split Pt 5d."], "values": {"filled_shells": {"Y 4d": {"electrons_per_atom": 2.3, "centre_eV": -2.48, "lower_mark_eV": -6.7, "upper_mark_eV": -0.4}, "Pt 5d": {"electrons_per_atom": 9.1, "centre_eV": -3.33, "lower_mark_eV": -4.8, "upper_mark_eV": -2.2}, "Zn 3d": {"electrons_per_atom": 10.0, "centre_eV": -7.25, "lower_mark_eV": -7.6, "upper_mark_eV": -7.0}, "Si 3p": {"electrons_per_atom": 3.5, "centre_eV": -2.47, "lower_mark_eV": -5.3, "upper_mark_eV": -1.0}}, "states_at_the_fermi_level_per_eV_per_atom": 0.42, "mean_states_per_eV_per_atom_in_ranges_from_the_fermi_level": {"−1.5 to 0 eV": 0.47, "−0.3 to 0 eV": 0.44, "0 to 0.3 eV": 0.35, "0 to 1.5 eV": 0.31}, "shares_at_the_fermi_level_percent": {"Y 4d": 55, "Si 3p": 10, "Pt 5d": 4, "Zn 3d": 1, "the rest": 30}, "states_at_the_fermi_level_per_eV_per_atom_of_its_element": {"Y 4d": 0.7, "Pt 5d": 0.15, "Zn 3d": 0.011, "Si 3p": 0.19}}, "structure": {"cell": {"a": 6.885, "c": 4.216}, "sites": [["Y", "3f", 0.4146, 0, 0], ["Pt", "1a", 0, 0, 0], ["Zn", "3g", 0.7601, 0, 0.5], ["Si", "2d", "1/3", "2/3", 0.5]], "relaxed_in": "r²SCAN", "starting_structure": "a guess, made by putting other elements into another crystal's structure, and relaxing or resizing it with learned potentials"}, "ground_state": {"method": "r²SCAN", "program": "our DFT code", "energy_above_hull_meV_per_atom": 3, "magnetic_order": "none"}, "notes_on_the_results": {"notes": ["Within 1.5 eV of the Fermi level the density of states, per eV and atom and averaged over about 0.1 eV, is highest (0.72) at −1.40 eV. Within 1.5 eV of the Fermi level it is lowest (0.23) at +0.70 eV."]}, "run_times": {"this_property": ["Our DFT code, r²SCAN single point with density of states (9 atoms, 324 k-points, 1,936-point k-mesh for the density of states): 17 s on 16 vCPUs (AMD EPYC)."]}}